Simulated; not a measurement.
{"material": "Al₃Sc(111) on ZrO₂(210) (polar orthorhombic hafnia structure)", "family": "metal films on ceramics with which they would react", "design": {"metal": "Al3Sc(111)", "substrate": "o-ZrO2(210)"}, "interface": "Al₃Sc(111) on ZrO₂(210) (polar orthorhombic hafnia structure)", "metal_structure": "L1₂", "model": "A clean film on a clean face, at 0 K. It is strained to a common cell with at least six of its atoms to a layer, and never to a smaller one or a multiple of that, even where the two lattices match, so it usually meets the face at many different sites. The work of adhesion is the work to part them, or twice the metal's surface energy if that is less. The contact angle follows from it by the Young–Dupré equation.", "method": "r²SCAN+rVV10 with PAW at 450 eV, in the DFT code. The learned potential PET-MAD searched for the face's reconstruction and the film's placing, and DFT relaxed the lowest that it found, with the ceramic's lower half held and the film's outer layers rigid. There is no dipole correction. Each material's crystal and surface energy, and an insulator's band edges, were calculated once beforehand, and aren't among this design's timed runs.", "check_against_measurements": {"summary": "This method failed its check. On 45 pairs that would react, changes in the work of adhesion were 1.3 J/m² from those of liquid drops, mostly read at second hand, where 0.45 was allowed and predicting none gives 0.94. Under half of the large changes had the right sign. The drops' works were divided by 0.78, for temperature. A real drop lies on the products of its reaction, while this film lies on the unreacted crystal. The angle was not scored, and the height and any barrier are unchecked.", "properties": {}}, "warnings": ["The film is perfectly ordered, and none of its elements is let gather at a face. Its contact angle is only formal."], "work_of_adhesion_J_per_m2": 1.36, "work_to_part_J_per_m2": 1.36, "work_to_part_before_sides_relax_J_per_m2": 2.03, "work_to_part_by_PET_MAD_J_per_m2": 1.18, "given_back_as_sides_relax_J_per_m2": {"film": 0.24, "ceramic": 0.44}, "contact_angle_degrees": 96, "metal_surface_energy_J_per_m2": 1.5, "ceramic_surface_energy_mean_of_both_faces_J_per_m2": 1.75, "first_layer_above_highest_ceramic_atom_angstrom": 1.82, "first_layer_to_nearest_ceramic_atom": {"Al–O": {"least_angstrom": 1.87, "mean_angstrom": 3.14, "film_atoms": 12, "film_atoms_near_the_least": 2, "near_means_within_angstrom": 0.35}, "Al–Zr": {"least_angstrom": 2.98, "mean_angstrom": 3.34, "film_atoms": 12, "film_atoms_near_the_least": 7, "near_means_within_angstrom": 0.35}, "Sc–O": {"least_angstrom": 2.05, "mean_angstrom": 2.11, "film_atoms": 4, "film_atoms_near_the_least": 4, "near_means_within_angstrom": 0.35}, "Sc–Zr": {"least_angstrom": 3.13, "mean_angstrom": 3.17, "film_atoms": 4, "film_atoms_near_the_least": 4, "near_means_within_angstrom": 0.35}}, "in_the_top_angstrom_of_a_cell_of_the_bare_face": "4 O and 2 Zr", "area_angstrom2": 116.1, "film_principal_strains": [0.0176, -0.0109], "angle_as_laid_between_film_shortest_in_plane_bond_and_face_shortest_repeat_degrees": 29.3, "k_mesh": [3, 2, 1], "electron_barrier_with_HSE06_edges_eV": 1.51, "ceramic_HSE06_gap_on_its_mesh_eV": 5.52, "barrier_range_over_the_middle_atoms_eV": 0.88, "barrier_definition": "The bulk's HSE06 conduction edge, lined up on the electrostatic potential at the slab's middle atoms, less the slab's r²SCAN+rVV10 Fermi level. The range is the span of those atoms' line-ups. That span is between single sites of a thin, relaxed slab, and isn't the mean's error. In 173 test designs the innermost atoms alone moved the mean by at most about 0.25 eV.", "bulk_HSE06_and_r2SCAN_edges_seconds_on_16_CPUs": 137, "crystals": ["ZrO₂ is indexed in Pca21, with a = 5.271 Å, b = 5.061 Å, c = 5.084 Å, as DFT relaxed it. It started from the Materials Project's entry mp-556605, which PET-MAD relaxed first.", "Al₃Sc is indexed in Pm-3m, with a = 4.079 Å, as DFT relaxed it. It started from the Materials Project's entry mp-2121, which PET-MAD relaxed first."], "structure_relaxed_by_PET_MAD": {"cell_angstrom": [[0.0, 10.169, 0.0], [-11.413, 0.0, 0.0], [0.0, 0.0, 29.068]], "elements": ["O", "O", "Zr", "Zr", "Zr", "Zr", "O", "O", "O", "O", "O", "O", "O", "O", "O", "O", "O", "O", "Zr", "Zr", "Zr", "Zr", "O", "O", "O", "O", "Zr", "Zr", "Zr", "Zr", "O", "O", "O", "O", "O", "O", "O", "O", "O", "O", "O", "O", "Zr", "Zr", "Zr", "Zr", "O", "O", "O", "O", "Zr", "Zr", "Zr", "Zr", "O", "O", "O", "O", "O", "O", "O", "O", "O", "O", "O", "O", "Zr", "Zr", "Zr", "Zr", "O", "O", "O", "O", "Zr", "Zr", "Zr", "Zr", "O", "O", "O", "O", "O", "O", "O", "O", "O", "O", "O", "O", "Zr", "Zr", "Zr", "Zr", "O", "O", "Al", "Al", "Al", "Al", "Al", "Al", "Al", "Al", "Al", "Al", "Al", "Al", "Sc", "Sc", "Sc", "Sc", "Al", "Al", "Al", "Al", "Al", "Al", "Al", "Al", "Al", "Al", "Al", "Al", "Sc", "Sc", "Sc", "Sc", "Al", "Al", "Al", "Al", "Al", "Al", "Al", "Al", "Al", "Al", "Al", "Al", "Sc", "Sc", "Sc", "Sc", "Al", "Al", "Al", "Al", "Al", "Al", "Al", "Al", "Al", "Al", "Al", "Al", "Sc", "Sc", "Sc", "Sc"], "positions_angstrom": [[-1.14, 0.905, 5.537], [-1.14, 5.989, 5.537], [-11.19, 2.089, 6.309], [-11.19, 7.173, 6.309], [-5.427, 0.148, 6.143], [-5.427, 5.232, 6.143], [-6.975, 1.186, 5.5], [-6.975, 6.27, 5.5], [-3.834, 1.357, 6.306], [-3.834, 6.442, 6.306], [-3.708, 3.948, 6.546], [-3.708, 9.032, 6.546], [-9.582, 0.937, 6.485], [-9.582, 6.022, 6.485], [-9.53, 3.463, 6.622], [-9.53, 8.547, 6.622], [-6.193, 3.498, 6.89], [-6.193, 8.583, 6.89], [-7.883, 2.297, 6.917], [-7.883, 7.381, 6.917], [-2.206, 0.11, 7.046], [-2.206, 5.194, 7.046], [-0.918, 3.475, 7.254], [-0.918, 8.559, 7.254], [-5.745, 0.954, 7.963], [-5.745, 6.038, 7.963], [-4.341, 2.63, 7.973], [-4.341, 7.714, 7.973], [-9.827, 10.003, 8.22], [-9.827, 4.919, 8.22], [-0.275, 0.998, 8.043], [-0.275, 6.083, 8.043], [-8.247, 1.211, 8.626], [-8.247, 6.296, 8.626], [-8.144, 3.771, 8.846], [-8.144, 8.855, 8.846], [-2.832, 1.285, 8.72], [-2.832, 6.37, 8.72], [-2.765, 3.809, 9.026], [-2.765, 8.893, 9.026], [-10.61, 3.28, 9.332], [-10.61, 8.365, 9.332], [-1.084, 2.549, 9.271], [-1.084, 7.633, 9.271], [-6.64, 0.007, 9.559], [-6.64, 5.091, 9.559], [-5.507, 3.253, 9.575], [-5.507, 8.337, 9.575], [-10.096, 0.746, 10.333], [-10.089, 5.852, 10.286], [-8.896, 2.496, 10.332], [-8.892, 7.569, 10.346], [-3.006, 0.049, 10.605], [-3.007, 5.138, 10.574], [-4.885, 0.776, 10.544], [-4.904, 5.876, 10.588], [-1.34, 1.267, 10.88], [-1.375, 6.371, 10.893], [-1.274, 3.836, 11.124], [-1.266, 8.913, 11.294], [-7.391, 1.195, 11.095], [-7.381, 6.294, 11.076], [-7.274, 3.735, 11.263], [-7.202, 8.816, 11.417], [-3.79, 3.569, 11.853], [-3.84, 8.664, 11.966], [-5.615, 2.455, 11.607], [-5.594, 7.499, 11.701], [-11.113, 0.031, 11.916], [-11.148, 5.093, 11.863], [-9.784, 3.428, 11.942], [-9.787, 8.532, 11.992], [-3.154, 0.969, 12.64], [-3.212, 6.068, 12.695], [-1.922, 2.66, 12.755], [-1.919, 7.685, 12.86], [-7.569, 10.017, 13.013], [-7.609, 4.84, 12.929], [-9.341, 0.847, 13.056], [-9.334, 5.924, 12.948], [-5.908, 0.982, 13.158], [-6.019, 6.104, 13.238], [-5.94, 3.546, 13.392], [-5.899, 8.687, 13.8], [-0.445, 1.325, 13.297], [-0.37, 6.456, 13.231], [-0.349, 3.843, 13.548], [-0.259, 8.858, 13.938], [-8.556, 3.665, 14.375], [-8.404, 8.688, 14.558], [-10.222, 2.564, 13.82], [-10.065, 7.575, 13.827], [-4.296, 9.958, 13.779], [-4.408, 4.774, 13.72], [-2.974, 3.424, 14.364], [-2.862, 8.532, 14.515], [-13.108, 16.262, 16.544], [-10.309, 11.3, 16.528], [-18.824, 16.269, 16.597], [-16.059, 11.142, 16.486], [-10.355, 16.417, 16.518], [-18.863, 11.258, 16.525], [-16.006, 16.291, 16.456], [-13.202, 11.23, 16.582], [-11.655, 13.852, 16.479], [-9.006, 8.852, 16.346], [-17.374, 13.833, 16.51], [-14.709, 8.642, 16.328], [-11.869, 8.765, 16.096], [-8.828, 13.824, 16.393], [-17.641, 8.62, 15.939], [-14.548, 13.746, 16.381], [-13.18, 9.567, 18.766], [-10.314, 14.685, 18.812], [-18.872, 9.584, 18.722], [-16.019, 14.679, 18.803], [-10.342, 9.583, 18.781], [-18.85, 14.673, 18.845], [-16.049, 9.553, 18.77], [-13.147, 14.672, 18.831], [-11.72, 7.073, 18.768], [-8.88, 12.109, 18.807], [-17.425, 7.072, 18.764], [-14.587, 12.09, 18.823], [-11.747, 12.134, 18.93], [-8.862, 7.064, 18.889], [-17.43, 12.125, 18.898], [-14.578, 7.039, 18.871], [-10.302, 7.884, 21.213], [-18.861, 12.969, 21.213], [-16.008, 7.884, 21.213], [-13.155, 12.969, 21.213], [-13.155, 7.884, 21.213], [-10.302, 12.969, 21.213], [-18.861, 7.884, 21.213], [-16.008, 12.969, 21.213], [-11.728, 10.426, 21.213], [-8.875, 15.511, 21.213], [-17.435, 10.426, 21.213], [-14.582, 15.511, 21.213], [-11.728, 15.511, 21.213], [-8.875, 10.426, 21.213], [-17.435, 15.511, 21.213], [-14.582, 10.426, 21.213], [-13.155, 16.358, 23.568], [-10.302, 11.274, 23.568], [-18.861, 16.358, 23.568], [-16.008, 11.274, 23.568], [-10.302, 16.358, 23.568], [-18.861, 11.274, 23.568], [-16.008, 16.358, 23.568], [-13.155, 11.274, 23.568], [-11.728, 13.816, 23.568], [-8.875, 8.732, 23.568], [-17.435, 13.816, 23.568], [-14.582, 8.732, 23.568], [-11.728, 8.732, 23.568], [-8.875, 13.816, 23.568], [-17.435, 8.732, 23.568], [-14.582, 13.816, 23.568]]}, "structure_relaxed_by_DFT": {"cell_angstrom": [[0.0, 10.169, 0.0], [-11.413, 0.0, 0.0], [0.0, 0.0, 29.068]], "elements": ["O", "O", "Zr", "Zr", "Zr", "Zr", "O", "O", "O", "O", "O", "O", "O", "O", "O", "O", "O", "O", "Zr", "Zr", "Zr", "Zr", "O", "O", "O", "O", "Zr", "Zr", "Zr", "Zr", "O", "O", "O", "O", "O", "O", "O", "O", "O", "O", "O", "O", "Zr", "Zr", "Zr", "Zr", "O", "O", "O", "O", "Zr", "Zr", "Zr", "Zr", "O", "O", "O", "O", "O", "O", "O", "O", "O", "O", "O", "O", "Zr", "Zr", "Zr", "Zr", "O", "O", "O", "O", "Zr", "Zr", "Zr", "Zr", "O", "O", "O", "O", "O", "O", "O", "O", "O", "O", "O", "O", "Zr", "Zr", "Zr", "Zr", "O", "O", "Al", "Al", "Al", "Al", "Al", "Al", "Al", "Al", "Al", "Al", "Al", "Al", "Sc", "Sc", "Sc", "Sc", "Al", "Al", "Al", "Al", "Al", "Al", "Al", "Al", "Al", "Al", "Al", "Al", "Sc", "Sc", "Sc", "Sc", "Al", "Al", "Al", "Al", "Al", "Al", "Al", "Al", "Al", "Al", "Al", "Al", "Sc", "Sc", "Sc", "Sc", "Al", "Al", "Al", "Al", "Al", "Al", "Al", "Al", "Al", "Al", "Al", "Al", "Sc", "Sc", "Sc", "Sc"], "positions_angstrom": [[-1.14, 0.905, 5.537], [-1.14, 5.989, 5.537], [-11.19, 2.089, 6.309], [-11.19, 7.173, 6.309], [-5.427, 0.148, 6.143], [-5.427, 5.232, 6.143], [-6.975, 1.186, 5.5], [-6.975, 6.27, 5.5], [-3.834, 1.357, 6.306], [-3.834, 6.442, 6.306], [-3.708, 3.948, 6.546], [-3.708, 9.032, 6.546], [-9.582, 0.937, 6.485], [-9.582, 6.022, 6.485], [-9.53, 3.463, 6.622], [-9.53, 8.547, 6.622], [-6.193, 3.498, 6.89], [-6.193, 8.583, 6.89], [-7.883, 2.297, 6.917], [-7.883, 7.381, 6.917], [-2.206, 0.11, 7.046], [-2.206, 5.194, 7.046], [-0.918, 3.475, 7.254], [-0.918, 8.559, 7.254], [-5.745, 0.954, 7.963], [-5.745, 6.038, 7.963], [-4.341, 2.63, 7.973], [-4.341, 7.714, 7.973], [-9.827, 10.003, 8.22], [-9.827, 4.919, 8.22], [-0.275, 0.998, 8.043], [-0.275, 6.083, 8.043], [-8.247, 1.211, 8.626], [-8.247, 6.296, 8.626], [-8.144, 3.771, 8.846], [-8.144, 8.855, 8.846], [-2.832, 1.285, 8.72], [-2.832, 6.37, 8.72], [-2.765, 3.809, 9.026], [-2.765, 8.893, 9.026], [-10.61, 3.28, 9.332], [-10.61, 8.365, 9.332], [-1.084, 2.549, 9.271], [-1.084, 7.633, 9.271], [-6.64, 0.007, 9.559], [-6.64, 5.091, 9.559], [-5.507, 3.253, 9.575], [-5.507, 8.337, 9.575], [-10.089, 0.728, 10.303], [-10.086, 5.839, 10.253], [-8.895, 2.489, 10.345], [-8.887, 7.557, 10.358], [-3.002, 0.047, 10.62], [-3.004, 5.14, 10.588], [-4.882, 0.773, 10.515], [-4.9, 5.875, 10.571], [-1.328, 1.244, 10.845], [-1.356, 6.355, 10.865], [-1.272, 3.823, 11.108], [-1.258, 8.892, 11.276], [-7.382, 1.21, 11.075], [-7.36, 6.317, 11.05], [-7.272, 3.754, 11.264], [-7.189, 8.839, 11.412], [-3.785, 3.573, 11.835], [-3.823, 8.674, 11.968], [-5.614, 2.456, 11.611], [-5.602, 7.504, 11.723], [-11.104, 0.008, 11.91], [-11.136, 5.069, 11.854], [-9.786, 3.402, 11.929], [-9.751, 8.523, 11.987], [-3.172, 0.988, 12.606], [-3.214, 6.087, 12.658], [-1.925, 2.666, 12.761], [-1.906, 7.686, 12.864], [-7.561, 10.013, 13.042], [-7.608, 4.812, 12.972], [-9.339, 0.831, 13.011], [-9.323, 5.919, 12.875], [-5.883, 0.972, 13.112], [-6.009, 6.095, 13.213], [-5.926, 3.535, 13.38], [-5.876, 8.676, 13.742], [-0.45, 1.311, 13.251], [-0.354, 6.447, 13.204], [-0.341, 3.833, 13.517], [-0.227, 8.852, 13.868], [-8.582, 3.627, 14.334], [-8.364, 8.638, 14.565], [-10.234, 2.526, 13.826], [-10.048, 7.54, 13.811], [-4.288, 9.961, 13.764], [-4.396, 4.783, 13.706], [-2.964, 3.457, 14.336], [-2.797, 8.594, 14.524], [-13.112, 16.254, 16.511], [-10.326, 11.289, 16.512], [-18.822, 16.229, 16.551], [-16.043, 11.134, 16.487], [-10.341, 16.422, 16.495], [-18.861, 11.261, 16.438], [-16.01, 16.297, 16.42], [-13.194, 11.264, 16.533], [-11.653, 13.881, 16.471], [-9.042, 8.853, 16.323], [-17.377, 13.826, 16.471], [-14.761, 8.622, 16.313], [-11.9, 8.8, 16.006], [-8.816, 13.835, 16.378], [-17.698, 8.594, 15.874], [-14.536, 13.744, 16.372], [-13.198, 9.581, 18.716], [-10.321, 14.696, 18.796], [-18.898, 9.59, 18.664], [-16.028, 14.69, 18.778], [-10.355, 9.587, 18.771], [-18.853, 14.682, 18.822], [-16.056, 9.554, 18.763], [-13.142, 14.691, 18.816], [-11.725, 7.07, 18.754], [-8.882, 12.084, 18.778], [-17.431, 7.051, 18.749], [-14.592, 12.072, 18.798], [-11.756, 12.144, 18.882], [-8.859, 7.063, 18.846], [-17.438, 12.128, 18.845], [-14.575, 7.042, 18.823], [-10.304, 7.886, 21.172], [-18.864, 12.971, 21.172], [-16.011, 7.886, 21.172], [-13.158, 12.971, 21.172], [-13.158, 7.886, 21.172], [-10.304, 12.971, 21.172], [-18.864, 7.886, 21.172], [-16.011, 12.971, 21.172], [-11.731, 10.429, 21.172], [-8.878, 15.513, 21.172], [-17.438, 10.429, 21.172], [-14.584, 15.513, 21.172], [-11.731, 15.513, 21.172], [-8.878, 10.429, 21.172], [-17.438, 15.513, 21.172], [-14.584, 10.429, 21.172], [-13.158, 16.36, 23.527], [-10.304, 11.276, 23.527], [-18.864, 16.36, 23.527], [-16.011, 11.276, 23.527], [-10.304, 16.36, 23.527], [-18.864, 11.276, 23.527], [-16.011, 16.36, 23.527], [-13.158, 11.276, 23.527], [-11.731, 13.818, 23.527], [-8.878, 8.734, 23.527], [-17.438, 13.818, 23.527], [-14.584, 8.734, 23.527], [-11.731, 8.734, 23.527], [-8.878, 13.818, 23.527], [-17.438, 8.734, 23.527], [-14.584, 13.818, 23.527]]}, "notes_on_the_results": {"warnings": ["By PET-MAD's energies of known phases, these two would react, by 0.19 eV an atom. This is their contact before any new phase has grown."]}, "run_times": ["search of a film's placings with PET-MAD (160 atoms): 131 s on 16 vCPUs (AMD EPYC).", "r²SCAN+rVV10 relaxation of a slab, 5 runs (64 to 160 atoms): 83 to 829 s each on 16 vCPUs (AMD EPYC, Intel Xeon).", "r²SCAN+rVV10 levels of a slab (160 atoms): 117 s on 16 vCPUs (Intel Xeon)."]}